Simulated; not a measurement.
{"formula": "Ba2GdInTe5", "space_group": "Cmc2_1", "property": "relaxed structure and ground state", "method": {"name": "r²SCAN", "program": "VASP 6.6.1", "in_general": "The crystal is relaxed with density functional theory in VASP, a plane-wave PAW code, using r²SCAN, a meta-GGA functional, with spin. DFT starts from a learned potential's guess (PET-MAD or PET-OMat) where that lies near the starting structure, and from the starting structure too where the guess goes far. A few collinear magnetic orders are tried wherever a moment survives, and the relaxation keeps the starting symmetry unless such an order lowers it. All this is at 0 K, for perfectly ordered crystals, without zero-point energy, spin–orbit coupling, a Hubbard U or long-range dispersion forces. VASP gives the energies, forces and stresses, and our own optimiser moves the atoms and the cell, with the stress corrected for the finite cutoff.", "caveats": ["Spin–orbit coupling, which is left out, may narrow this gap. In our tests on 257 tellurides, pooled over methods from PBE and r²SCAN to hybrids and G₀W₀, it took 0.2 eV off the gap in the median, and up to 0.6."]}, "caution": "Some of these results are doubtful; see the notes after them.", "values": {"volume_Å3_per_atom": 37.42, "density_g_per_cm3": 5.84, "formation_energy_eV_per_atom": -1.568, "cohesive_energy_eV_per_atom": 3.99, "band_gap_eV": 1.07, "least_direct_gap_eV": 1.07, "magnetic_order": "antiferromagnetic", "net_spin_moment_μB_per_formula_unit": 0.0, "largest_atomic_spin_moment_μB": 7.02}, "structure": {"cell": {"a": 4.584, "b": 20.522, "c": 14.32}, "sites": [["Ba", "4a", 0, 0.1191, 0], ["Ba", "4a", 0, 0.1296, 0.365], ["Gd", "4a", 0, 0.2086, 0.6627], ["In", "4a", 0, 0.4425, 0.2479], ["Te", "4a", 0, 0.0492, 0.6318], ["Te", "4a", 0, 0.2922, 0.0185], ["Te", "4a", 0, 0.3104, 0.3164], ["Te", "4a", 0, 0.3555, 0.6801], ["Te", "4a", 0, 0.4965, 0.918]], "relaxed_in": "r²SCAN", "starting_structure": "a measured one from the Crystallography Open Database", "before_relaxation": {"space_group": "Cmc2_1", "cell": {"a": 4.501, "b": 20.064, "c": 14.078}, "sites": [["Ba", "4a", 0, 0.1191, 0], ["Ba", "4a", 0, 0.1308, 0.3674], ["Gd", "4a", 0, 0.2091, 0.6648], ["In", "4a", 0, 0.4442, 0.2483], ["Te", "4a", 0, 0.0499, 0.631], ["Te", "4a", 0, 0.292, 0.0218], ["Te", "4a", 0, 0.3097, 0.3166], ["Te", "4a", 0, 0.3562, 0.6818], ["Te", "4a", 0, 0.4959, 0.9207]]}}, "measured": ["The calculation began from the structure of COD 4330903 (Yin et al., Inorganic Chemistry, 2012, doi:10.1021/ic301655e)."], "notes_on_the_results": {"notes": ["Relaxed Ba₂GdInTe₅: space group Cmc2_1, 18 atoms in the primitive cell, 37.42 Å³ per atom, 5.84 g/cm³", "Neighbours: Ba1 and Ba2 have 8 Te at 3.49 to 4.16 Å [more Te from 4.96 Å]. Gd has 6 Te at 3.02 to 3.30 Å [GdTe₆ octahedron, angles 85 to 96°]. In has 4 Te (1 at 2.74, 2 at 2.84 and 1 at 2.88 Å) [InTe₄, with angles of 97, 105, 108 and 120°]. Te1 has 2 In at 2.84 Å (108° apart), 1 Gd at 3.30 Å and 2 Ba at 3.94 and 4.16 Å. Te2 has 2 Gd at 3.09 Å (96° apart) and 3 Ba at 3.56 Å. Te3 has 1 In at 2.88 Å, 2 Gd at 3.20 Å and 3 Ba at 3.78 Å. Te4 has 1 Gd at 3.02 Å and 4 Ba (2 at 3.49 and 2 at 3.52 Å). Te5 has 1 In at 2.74 Å and 4 Ba (2 at 3.54 and 2 at 3.60 Å).", "Formation energy: −1.568 eV per atom, from bcc Ba (space group Im-3m), ferromagnetic hcp Gd (space group P6_3/mmc), tetragonal In (space group I4/mmm) and trigonal Te (space group P3_121).", "Magnetism: undecided, since the lowest states are too close to rank with confidence. One has a net moment of 7.0 μB per formula unit, and the results here are for another, which is antiferromagnetic, with no net moment. Spins are parallel out to 4.58 Å, and opposed in all of the Gd–Gd pairs at 7.71 Å and in none at 9.17 Å. The spins form alternating (001) layers, 7.2 Å apart. The moments within atomic spheres, whose radii are about 0.4 of each atom's shortest bond and so grow with it, are Gd ±7.02 μB.", "No state is clearly lower than this one, of those found from seven collinear starts. On the structure relaxed from parallel spins, rougher runs with fewer k-points give the states these energies in meV per Gd, by the share of Gd–Gd pairs that are opposed: all at 4.59 Å, half at 7.73 Å and half at 10.50 Å, −1.1; none at 4.59 Å, half at 7.73 Å and all at 10.50 Å, −0.4; none at 4.59 Å, all at 7.73 Å and all at 10.50 Å, −0.3; none at 4.59 Å, half at 7.73 Å and none at 10.50 Å, −0.2; this order (none at 4.59 Å, all at 7.73 Å and none at 10.50 Å), −0.2; parallel, 0. With each relaxed and with the full k-points, this state lies 0.1 meV per Gd below parallel spins. The gap depends on the order: in r²SCAN and on the same k-points, the other state, with a net moment of 7.0 μB per formula unit, has a gap that is 0.05 eV narrower. The list leaves out further states, from −0.2 up.", "Band gap (r²SCAN): 1.07 eV, direct, at Γ. Spin–orbit coupling, which is left out, may narrow this gap. In our tests on 257 tellurides, pooled over methods from PBE and r²SCAN to hybrids and G₀W₀, it took 0.2 eV off the gap in the median, and up to 0.6."]}, "run_times": {"this_calculation": ["The learned potential PET-OMat, first guess at the structure, which DFT may not use (18 atoms): 18 s on 4 vCPUs (AMD EPYC).", "VASP, r²SCAN single point, 6 runs (18 atoms, spin-polarised, light settings): from 11 min (10 k-points) to 20 min (24 k-points) on 4 vCPUs (AMD EPYC), summing to 87 min.", "VASP, r²SCAN single point, 5 runs (36 atoms, spin-polarised, light settings): from 16 min (6 k-points) to 34 min (12 k-points) on 16 vCPUs, summing to 2.1 h.", "The learned potential PET-OMat, finite-difference Hessian to precondition DFT's relaxation, 4 runs: from 10 s to 16 s (both of those: 18 atoms) on 4 vCPUs (AMD EPYC), summing to 54 s.", "VASP, r²SCAN relaxation, 2 runs (18 atoms, spin-polarised): 54 min (10 k-points, 4 steps) and 97 min (40 k-points, 3 steps) on 16 vCPUs (AMD EPYC).", "VASP, r²SCAN relaxation, 3 runs (spin-polarised, 3 steps): from 36 min (18 atoms, 60 k-points) to 3.5 h (36 atoms, 30 k-points) on 32 vCPUs, summing to 5.1 h.", "VASP, r²SCAN single point with band energies (18 atoms, 60 k-points, bands at 34 k-points, spin-polarised): 19 min on 32 vCPUs (AMD EPYC).", "Together these used 251 vCPU-hours."]}}